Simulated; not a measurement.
{"formula": "WCrIr2", "space_group": "I4/mmm", "property": "Mössbauer parameters", "of": {"nucleus": "193Ir"}, "method": {"name": "r²SCAN", "program": "dft", "known_error": "These runs use the DFT code's usual PAW data, as the ground state did."}, "notes": ["The hyperfine field rests on the calculated magnetic order, leaves out its orbital and dipolar parts, which can be as large, and isn't given as a value. It has hardly been tested at this nucleus, and may be several times off.", "Spin–orbit coupling is left out, which can move the gradients at and beside W and Ir. In our tests it moved some heavy elements' by next to nothing, and Bi's in Bi₂Se₃ by over half.", "The gradients are those of the magnetic state, whose order, uneven filling of the orbitals or slight distortion can give a site a gradient or an asymmetry that the structure's symmetry forbids.", "The remaining notes are on the crystal's structure and ground state.", "r²SCAN puts the magnetic metals Cr, Fe and Co too low in energy beside many of their compounds, so one that has been made can seem unstable, most of all where that element is among its competing phases.", "r²SCAN can give a metal moments that are too large, or that the real one lacks, and can choose the wrong order."], "structure": {"cell": {"a": 3.87, "c": 7.573}, "sites": [["W", "2a", 0, 0, 0], ["Cr", "2b", 0, 0, 0.5], ["Ir", "4d", 0, 0.5, 0.25]], "relaxed_in": "r²SCAN", "starting_structure": "a calculated one from the Alexandria database"}, "values": {"sites": {"Ir": {"isomer_shift_mm_per_s": 1.02, "quadrupole_splitting_mm_per_s": 0.12, "Vzz_1e21_V_per_m2": 0.81, "asymmetry": 0, "Vzz_axis": "along c", "contact_hyperfine_field_T": null}}}, "ground_state": {"method": "r²SCAN", "program": "dft", "energy_above_hull_meV_per_atom": 34, "magnetic_order": "antiferromagnetic"}, "notes_on_the_results": {"notes": ["The parameters are for atoms at rest. Velocities are for the γ ray of 73 keV. The splitting has the sign of eQVzz, for the ground level's tabulated quadrupole moment Q of +751 mb (Stone, IAEA, INDC(NDS)-0833, 2021).", "At Ir, a coarser mesh of k-points changes the quadrupole splitting by 0.01 mm/s.", "At Ir the calculation gives a contact hyperfine field of zero.", "By Löwdin's projections in the DFT code, Ir's d orbitals hold 7.89 electrons, and dxy + dx²−y² − (dxz + dyz)/2 − dz² is −0.01, with z along the axis of Vzz. These counts move charge from anions to cations, so they compare only between sites with like neighbours, and to about 0.03 electron. A positive imbalance makes Vzz more positive, but uneven p orbitals, which aren't counted, often outweigh it.", "The isomer shift is against Ir metal, from the density at the nucleus by a straight line that is fitted to the measured shifts of 7 sites. So few sites make the known error itself unsure, and five of them are complex ions, which we calculated in salts of our own choice."]}, "run_times": {"this_property": ["r²SCAN single point with electric field gradients (8 atoms, 3,388 k-points, spin-polarised): 89 s on 16 vCPUs (Intel Xeon).", "r²SCAN single point with electric field gradients on a coarser k-mesh as a check (8 atoms, 1,620 k-points, spin-polarised): 2.1 min on 4 vCPUs (Intel Xeon).", "r²SCAN single point (8 atoms, 810 k-points, spin-polarised): 41 s on 4 vCPUs (AMD EPYC).", "Together these used 35 vCPU-minutes."]}}